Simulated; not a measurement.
{"formula": "ThRh2", "space_group": "P6_3/mmc", "property": "Raman spectrum", "method": {"name": "harmonic modes at Γ, from force constants by perturbation theory in r²SCAN", "program": "The DFT code, with our own scripts for the modes and their symmetries", "known_error": "In our tests on 8 metals, half of 23 measured Raman lines were met within 2.1%, but three were 13 to 15% off."}, "notes": ["The lines' areas aren't calculated.", "The k-points can move a metal's low modes far: in our tests a denser mesh raised one by half in one metal, and made a large imaginary one real in another.", "The vibrations are calculated without spin–orbit coupling, which can shift them with such heavy atoms."], "caution": "Some of these results are doubtful; see the notes after them.", "structure": {"cell": {"a": 4.704, "c": 5.926}, "sites": [["Th", "2c", "1/3", "2/3", 0.25], ["Rh", "2a", 0, 0, 0], ["Rh", "2d", "1/3", "2/3", 0.75]], "relaxed_in": "r²SCAN", "starting_structure": "a measured one from the Crystallography Open Database"}, "values": {"lines_allowed_by_symmetry": 2, "strongest_line_cm-1": null, "strongest_line_percent_of_area": null, "strongest_line_efficiency_1e-9_per_cm_per_sr": null, "total_efficiency_1e-9_per_cm_per_sr": null, "lines": [{"frequency_cm-1": 61, "symmetry": "E2g", "kinetic_energy_and_motion": "Th 59%, Rh 41%"}, {"frequency_cm-1": 112, "symmetry": "E2g", "kinetic_energy_and_motion": "Rh 59%, Th 41%"}], "optical_modes_by_where_symmetry_allows_them": {"Raman": "2E2g", "infrared": "2A2u + 2E1u", "neither Raman nor infrared": "2B1g + B2u + E2u"}}, "ground_state": {"method": "r²SCAN", "program": "dft", "energy_above_hull_meV_per_atom": 16, "magnetic_order": "none"}, "notes_on_the_results": {"notes": ["In r²SCAN the crystal has no gap, so any laser would be in resonance.", "A separate calculation of its harmonic spectrum, by frozen waves, found no imaginary mode at its own wavevectors."]}, "run_times": {"this_property": ["r²SCAN DFPT Γ-point phonons with their ground state (6 atoms, 1,089 k-points): 2.0 min on 16 vCPUs (AMD EPYC)."]}}